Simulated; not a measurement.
{"formula": "TlBaPS4", "space_group": "P2_1/m", "property": "refractive index and optical absorption", "method": {"name": "r²SCAN+rVV10 by independent particles, moved to HSE06's gap, without excitons, local fields, phonons or spin–orbit coupling", "program": "dft", "known_error": "In our tests on 54 crystals with direct gaps over 1.2 eV, it missed the refractive index measured below the gap by 3% on average, while Abbe numbers were about a quarter too high, and absorption near the edge was often only half the measured."}, "notes": ["If p, d or f levels of Tl form a band edge, spin–orbit coupling mixes them, which can brighten a weak or forbidden transition, though not one that parity forbids, and can shrink the spread between polarisations.", "The onsets share the error of HSE06's gap. In our tests on 150 semiconductors to which it gave 1 to 4 eV, HSE06 missed the measured gap by 0.3 eV on average, and was up to about 1 eV too narrow in ionic ones.", "Coordinates of k are in the reciprocal axes of the conventional cell.", "The remaining notes are on the crystal's structure and ground state.", "The gap in r²SCAN+rVV10 is typically 20 to 30% too narrow, by our tests."], "caution": "Some of these results are doubtful; see the notes after them.", "values": {"refractive_index_at_long_wavelengths": 2.28, "electronic_permittivity": 5.21, "refractive_index_at_589_nm": 2.39, "refractive_index_at_589_nm_by_polarisation": {"nearly perpendicular to the bc plane": 2.35, "along b": 2.4, "at 8° from c": 2.41}, "birefringence_at_long_wavelengths": 0.052, "birefringence_at_589_nm": 0.065, "abbe_number": 17, "onset_of_direct_absorption_at_1_per_μm_eV": 3.58, "onset_above_band_gap_eV": 0.58, "onset_of_direct_absorption_at_10_per_μm_eV": 4.04, "direct_absorption_at_589_nm_per_μm": 0, "efficiency_of_an_ideal_solar_cell_0.5_μm_thick_by_direct_absorption_percent": 1.3}, "structure": {"cell": {"a": 6.616, "b": 6.679, "c": 8.879, "beta": 107.82}, "sites": [["Tl", "2e", 0.2028, 0.25, 0.4203], ["Ba", "2e", 0.2769, 0.25, 0.9652], ["P", "2e", 0.6781, 0.25, 0.7761], ["S", "2e", 0.8183, 0.25, 0.0202], ["S", "2e", 0.8927, 0.25, 0.6559], ["S", "4f", 0.5155, 0.5044, 0.2777]], "relaxed_in": "r²SCAN+rVV10", "starting_structure": "a calculated one from the Alexandria database"}, "ground_state": {"method": "r²SCAN+rVV10", "program": "dft", "energy_above_hull_meV_per_atom": 0, "magnetic_order": "none"}, "notes_on_the_results": {"notes": ["Every transition is moved up by 0.64 eV, which makes the least direct gap 3.03 eV, as in HSE06. The band gap in HSE06 is 3.00 eV, and without phonons nothing is absorbed between the two.", "The transition across r²SCAN+rVV10's least direct gap, at the zone-boundary point k = (0.5, 0, −0.5), is weak: its Kane energy 2|p|²/m is 0.02 eV, as a mean over polarisations. The first transition at that point whose mean Kane energy is 1 eV or more lies 1.01 eV higher.", "Direct absorption that is under 1 per μm, but can still matter in a thick piece, begins at the least direct gap of 3.03 eV.", "Some polarisation reaches 1 per μm at 3.35 eV, and at 3.81 eV all of them do, a spread of 0.46 eV. The first polarisation lies along b and the last at 29° from a, 90° apart. In between, the strongest absorption falls back to 1.7 per μm, at 3.55 eV.", "Up to 10 eV, the mean ε₂, smoothed by 0.1 eV, has a peak of 8.5 at 6.1 eV.", "Sunlight (AM1.5G) offers 1.8 mA/cm² above the band gap of 3.00 eV, of which a film 500 nm thick on a mirror, with no reflection at its front, absorbs 0.5. With only the radiative loss of a perfect absorber with that gap, a film's efficiency would be 1.3%.", "Spin–orbit coupling, which is left out, narrows the least direct gap by 0.08 eV, and may move the onsets by as much."]}, "run_times": {"this_property": ["HSE06 single point with band energies (14 atoms, 24 k-points, bands at 6 k-points): 17 s on 16 vCPUs (AMD EPYC).", "r²SCAN+rVV10 single point with independent-particle optics (14 atoms, 54 k-points, 130 bands, k·p interpolation between the k-points): 61 s on 4 vCPUs (Intel Xeon).", "r²SCAN+rVV10 single point with independent-particle optics (14 atoms, 54 k-points, 1 k-point for the optics, 36 empty bands): 38 s on 4 vCPUs (Intel Xeon).", "Together these used 11 vCPU-minutes."]}}